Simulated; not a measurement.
{"formula": "NH4Ga(NH3)F4", "space_group": "C2/m", "property": "large polarons", "method": {"name": "r²SCAN+rVV10, by Fröhlich's model and Feynman's solution of it, from the band masses, the Born charges and the vibrations at Γ, with the response to a field in r²SCAN", "program": "dft", "known_error": "In our tests on six simple semiconductors and halides, the electrons' coupling lay within 20% of the value that follows from measurements in five (listed by Devreese, arXiv:cond-mat/0004497) and was half of it in CuCl (whose measured phonon we took from memory), and holes, edges of d or f bands and compounds of Pb, Bi or Po weren't tested."}, "notes": ["The remaining notes are on the crystal's structure and ground state.", "The gap in r²SCAN+rVV10 is typically 20 to 30% too narrow, by our tests."], "values": {"electron_frohlich_coupling": null, "electron_polaron_binding_meV": null, "electron_polaron_mass_m_e": null, "hole_frohlich_coupling": null, "hole_polaron_binding_meV": null, "hole_polaron_mass_m_e": null, "mean_longitudinal_polar_phonon_meV": null}, "structure": {"cell": {"a": 10.139, "b": 6.488, "c": 7.386, "beta": 115.85}, "sites": [["Ga", "2a", 0, 0, 0], ["Ga", "2c", 0, 0, 0.5], ["N", "4i", 0.2115, 0, 0.0472], ["N", "4i", 0.376, 0, 0.6507], ["H", "4i", 0.2214, 0, 0.916], ["H", "4i", 0.4045, 0, 0.5351], ["H", "4i", 0.4636, 0, 0.7898], ["H", "8j", 0.1868, 0.3731, 0.3589], ["H", "8j", 0.2353, 0.3741, 0.8701], ["F", "4g", 0, 0.2862, 0], ["F", "4i", 0.0777, 0, 0.3018], ["F", "8j", 0.1355, 0.2061, 0.6455]], "relaxed_in": "r²SCAN+rVV10", "starting_structure": "a calculated one from the Materials Project"}, "ground_state": {"method": "r²SCAN+rVV10", "program": "dft", "energy_above_hull_meV_per_atom": 5, "magnetic_order": "none"}, "notes_on_the_results": {"notes": ["A vibration at Γ is imaginary, at 298i cm⁻¹, so the crystal would distort. That vibration's kinetic energy is 95% H. The model can't be solved with that vibration. ε∞, which doesn't depend on the vibrations, is 2.23."]}, "run_times": {"this_property": ["r²SCAN+rVV10 finite-difference Γ-point phonons with their ground state (28 atoms, 45 k-points): 3.3 min on 16 vCPUs (Intel Xeon).", "r²SCAN DFPT permittivity and Born charges with their ground state (28 atoms, 45 k-points, further k-points of its own for the field's response): 11 s on 16 vCPUs (AMD EPYC).", "r²SCAN+rVV10 single point with band energies, 2 runs (28 atoms, 45 k-points): 9 s (bands at 105 k-points) and 13 s (bands at 189 k-points) on 16 vCPUs (Intel Xeon).", "Together these used 62 vCPU-minutes."]}}